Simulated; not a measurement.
{"reaction": "Ge(MeCp)2 → Ge(MeCp) + MeCp", "what": "Loss of MeCp from bis(methylcyclopentadienyl)germanium as a radical, in the gas", "ligands": {"MeCp": "methylcyclopentadienyl"}, "about": "Each species is calculated as one uncharged molecule in vacuum, in its lowest form found, whatever its form in a real solid, liquid or vapour. Molecules are chosen to fill series, and some have never been made.", "series": ["Loss of MeCp from M(MeCp)2 as a radical, in the gas", "Loss of X from GeX2 as a radical, in the gas"], "method": {"program": "The DFT code, in Gaussian basis sets, with all electrons and scalar relativity (X2C).", "structures": "Shapes, conformers and spins were searched with the learned potential OrbMol-v2. The lowest few of each spin were then relaxed in PBE0-D3(BJ), which also gave the harmonic vibrations. That used x2c-TZVPPall on C and H, and the energies' basis on other atoms.", "energies": "Single points on those structures, each with a search for lower electronic states, in x2c-TZVPPall (quadruple zeta from K on) with added diffuse functions, and with no counterpoise correction. Open shells are unrestricted, and so is a singlet where that lowers it. Each species has the spin that is lowest in ωB97M-V, which is the main method. ωB97M(2) is a double hybrid.", "CCSD(T)": "On restricted Hartree–Fock orbitals, in x2c-TZVPPall, plus MP2's change on going to x2c-QZVPPall with added diffuse functions. Hf to Hg instead have cc-pwCVTZ-PP and cc-pwCVQZ-PP, with core potentials. The valence is correlated, with any shells just under it, and the rest is frozen. It isn't extrapolated to a complete basis.", "thermal_terms": "An ideal gas at 1 bar, of rigid rotors with PBE0-D3(BJ)'s unscaled harmonic vibrations. The entropy of modes under about 100 cm⁻¹ is damped by Grimme's formula. Only one conformer counts, so entropies and free energies of floppy molecules are rough. All the methods share these terms, and the spin–orbit shift.", "charges_and_bond_orders": "Intrinsic charges and spin populations come from the DFT code's own form of intrinsic atomic orbitals, and bond orders are Wiberg–Mayer indices in similar orbitals.", "spin_orbit_coupling": "Only degenerate radicals' first-order lowering is counted, from their PBE0 orbitals, or for a free atom from the DFT code's built-in PBE atom."}, "check_against_measurements": "This reaction counts as unchecked, as the check had too few cases like it. On 36 measured main-group bond enthalpies (nearly all to H, halogens or alkyls, and none of them to Ga or In), ωB97M-V is off by a mean of 10 kJ/mol (3.1%), and passes the marks that were set beforehand.", "check_of_the_search": "Of 139 random reactions that were searched again, with 2.5 times the effort and other random starts, 0 of 263 species and 2 of 32 saddles came out over 4 kJ/mol lower. The largest fall in a barrier was 41 kJ/mol (13%). The reaction enthalpies moved by a mean of 0.1 kJ/mol (0.04%). That leaves out 1 whose repeat hadn't ended.", "products_less_reactants": {"enthalpy_at_298_K_kJ_per_mol": {"ωB97M-V": 259.5, "PBE0-D3(BJ)": 257.7, "r²SCAN-D4": 243.4, "ωB97M(2)": 275.1, "CCSD(T)": 267.2}, "agreement": "The 5 values agree on its sign. They span 32 kJ/mol, or 12% of ωB97M-V's.", "its_parts_kJ_per_mol": {"ωB97M-V electronic energy": 270.6, "spin–orbit shift": 0.0, "PBE0-D3(BJ) zero-point energy": -11.1, "heating to 298 K": 0.0}, "PBE0-D3(BJ)_entropy_at_298_K_J_per_mol_K": 196, "ωB97M-V_Gibbs_energy_at_1_bar_kJ_per_mol": {"298 K": 201, "500 K": 159, "700 K": 118}, "D3(BJ)_dispersion's_part_of_PBE0's_value_kJ_per_mol": 17.0}, "the_broken_bond_in_PBE0-D3(BJ)": {"ligand": "MeCp", "binds": "by 2 of its 5 possible donor atoms", "distances_Å": {"Ge–C": [2.345, 2.394, 2.568, 2.637, 2.728]}, "sum_of_those_bonds'_orders": 1.05, "ligand's_intrinsic_charge_e": -0.29, "ligand's_Bader_charge_e": -0.44, "electronic_energy_to_part_the_unrelaxed_fragments_kJ_per_mol": 310, "their_relaxation_afterwards_kJ_per_mol": {"the rest": -22, "the ligand": -19}}, "ceilings_on_the_rate": {"method": "A rough ceiling, as no path was searched: the equilibrium constant, times the rate at which the two products would rejoin if every collision of hard spheres 5 Å across did so, and at most kT/h. A barrier to rejoining, a change of spin or the need to line up makes the real rate lower, perhaps by powers of ten. It's the forward rate alone, in the high-pressure limit, so a small molecule at a reactor's pressure can be far slower, and a surface far faster. The rates aren't checked against measurements, and an error of 10 kJ/mol changes one 8-fold at 300 °C. The methods share their entropies, whose error can be tenfold too, and isn't in the spread.", "200 °C": {"log10_of_the_rate_per_s": {"ωB97M-V": -8.5, "PBE0-D3(BJ)": -8.3, "r²SCAN-D4": -6.7, "ωB97M(2)": -10.2, "CCSD(T)": -9.3}, "spread_across_methods_in_powers_of_ten": 3.5, "in_ωB97M-V": {"set_by": "the products' parting", "ΔH_kJ_per_mol": 258, "log10_of_the_prefactor_of_exp(−ΔH/RT)_per_s": 20.0}}, "300 °C": {"log10_of_the_rate_per_s": {"ωB97M-V": -3.4, "PBE0-D3(BJ)": -3.3, "r²SCAN-D4": -2.0, "ωB97M(2)": -4.9, "CCSD(T)": -4.1}, "spread_across_methods_in_powers_of_ten": 2.9, "in_ωB97M-V": {"set_by": "the products' parting", "ΔH_kJ_per_mol": 257, "log10_of_the_prefactor_of_exp(−ΔH/RT)_per_s": 20.0}}, "400 °C": {"log10_of_the_rate_per_s": {"ωB97M-V": 0.1, "PBE0-D3(BJ)": 0.2, "r²SCAN-D4": 1.3, "ωB97M(2)": -1.1, "CCSD(T)": -0.5}, "spread_across_methods_in_powers_of_ten": 2.5, "in_ωB97M-V": {"set_by": "the products' parting", "ΔH_kJ_per_mol": 256, "log10_of_the_prefactor_of_exp(−ΔH/RT)_per_s": 19.9}}}, "species": [{"species": "Ge(MeCp)2", "name": "bis(methylcyclopentadienyl)germanium", "formula": "C12H14Ge", "spin": "singlet", "spins_tried": ["singlet", "triplet"], "starts_relaxed": {"by the learned potential": 38, "by DFT, until clearly higher": 6}, "in_PBE0-D3(BJ)": {"bonds_to_the_centre": [{"ligand": "MeCp", "count": 1, "binds": "by 2 of its 5 possible donor atoms", "distances_Å": {"Ge–C": [2.345, 2.394, 2.568, 2.637, 2.728]}, "sum_of_those_bonds'_orders": 1.05, "ligand's_intrinsic_charge_e": -0.29}, {"ligand": "MeCp", "count": 1, "binds": "by 3 of its 5 possible donor atoms", "distances_Å": {"Ge–C": [2.332, 2.444, 2.514, 2.663, 2.713]}, "sum_of_those_bonds'_orders": 1.05, "ligand's_intrinsic_charge_e": -0.29}], "angles_degrees": {"MeCp–Ge–MeCp": [113]}, "centre's_charge_e": {"intrinsic": 0.58, "Bader": 0.89}, "dipole_moment_D": 0.66, "highest_filled_level_eV": -6.01, "orbital_gap_eV": 5.54, "zero_point_energy_kJ_per_mol": 581.8, "entropy_at_298_K_J_per_mol_K": 491, "strongest_harmonic_infrared_bands_[cm⁻¹,km/mol]": [[265, 61], [338, 100], [784, 147], [803, 164], [3043, 69]], "atoms_Å": "Ge 0.000 0.000 0.000; C 2.139 0.952 -0.126; C 2.085 0.780 1.281; C 2.007 1.869 2.296; C 2.174 -0.604 1.533; C 2.282 -1.285 0.312; C 2.257 -0.331 -0.728; H 2.149 1.900 -0.644; H 3.007 2.187 2.604; H 1.493 2.747 1.902; H 1.478 1.541 3.193; H 2.120 -1.062 2.510; H 2.333 -2.356 0.182; H 2.348 -0.530 -1.785; C -0.916 1.141 -1.815; C -1.367 1.901 -0.701; C -0.911 3.269 -0.322; C -2.398 1.154 -0.086; C -2.591 -0.035 -0.804; C -1.678 -0.056 -1.871; H -0.168 1.456 -2.528; H -1.045 3.453 0.745; H 0.143 3.423 -0.562; H -1.480 4.032 -0.861; H -2.927 1.450 0.809; H -3.280 -0.825 -0.548; H -1.563 -0.841 -2.603"}}, {"species": "Ge(MeCp)", "name": "(methylcyclopentadienyl)germanium", "formula": "C6H7Ge", "spin": "doublet", "⟨S²⟩_in_ωB97M-V": 0.754, "spins_tried": ["doublet", "quartet"], "starts_relaxed": {"by the learned potential": 50, "by DFT, until clearly higher": 5}, "in_PBE0-D3(BJ)": {"bonds_to_the_centre": [{"ligand": "MeCp", "count": 1, "binds": "by 3 of its 5 possible donor atoms", "distances_Å": {"Ge–C": [2.151, 2.339, 2.379, 2.828, 2.837]}, "sum_of_those_bonds'_orders": 1.55, "ligand's_intrinsic_charge_e": -0.16}], "centre's_charge_e": {"intrinsic": 0.16, "Bader": 0.38}, "centre's_intrinsic_spin_population": 0.89, "dipole_moment_D": 0.81, "highest_filled_level_eV": -3.98, "orbital_gap_eV": 2.6, "zero_point_energy_kJ_per_mol": 289.6, "entropy_at_298_K_J_per_mol_K": 367, "strongest_harmonic_infrared_bands_[cm⁻¹,km/mol]": [[786, 23], [798, 26], [835, 45], [1574, 22], [3041, 38]], "atoms_Å": "Ge 0.000 0.000 0.000; C -1.964 -1.271 0.011; C -2.411 -0.779 -1.257; C -2.595 -1.601 -2.482; C -2.523 0.594 -1.153; C -2.155 0.994 0.165; C -1.930 -0.181 0.933; H -1.851 -2.312 0.278; H -3.010 -1.004 -3.294; H -1.642 -2.015 -2.825; H -3.268 -2.442 -2.302; H -2.750 1.269 -1.966; H -2.195 1.998 0.562; H -1.821 -0.244 2.004"}}, {"species": "MeCp", "name": "methylcyclopentadienyl radical", "formula": "C6H7", "smiles": "CC1=CC=C[CH]1", "spin": "doublet", "⟨S²⟩_in_ωB97M-V": 0.765}], "run_times": ["search over shapes, conformers and spins, with the learned potential OrbMol-v2, 3 runs (13 to 27 atoms): 31 to 314 s each on 4 vCPUs (AMD EPYC).", "PBE0-D3(BJ) relaxations and vibrations, in the DFT code (27 atoms): 514 s on 16 vCPUs (AMD EPYC).", "single points in four functionals, with PBE0's charges and bond orders, in the DFT code (27 atoms): 142 s on 16 vCPUs (AMD EPYC).", "PBE0-D3(BJ) relaxations and vibrations, in the DFT code (14 atoms): 328 s on 8 vCPUs (AMD EPYC).", "single points in four functionals, with PBE0's charges and bond orders, in the DFT code (14 atoms): 150 s on 8 vCPUs (AMD EPYC).", "PBE0-D3(BJ) relaxations and vibrations, in the DFT code (13 atoms): 57 s on 4 vCPUs (AMD EPYC).", "single points in four functionals, with PBE0's charges and bond orders, in the DFT code (13 atoms): 67 s on 4 vCPUs (AMD EPYC).", "CCSD(T) in a triple-zeta basis, and MP2 in a quadruple-zeta one, in the DFT code (27 atoms): 47 s on one H200.", "CCSD(T) in a triple-zeta basis, and MP2 in a quadruple-zeta one, in the DFT code, 2 runs (13 to 14 atoms): 118 to 763 s each on 16 vCPUs (AMD EPYC).", "PBE0-D3(BJ) single points of the two unrelaxed fragments, in the DFT code (14 atoms): 15 s on 8 vCPUs (AMD EPYC)."]}